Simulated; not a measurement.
{"formula": "Sc6Bi2As", "space_group": "P-62m", "property": "altermagnetism and spin splitting", "method": {"name": "r²SCAN", "program": "dft", "known_error": "Its classing of a given order agreed with a second analysis for all 137 antiferromagnets in our tests, so it is as sure as the calculated order and structure."}, "notes": ["The values leave out spin–orbit coupling."], "caution": "The crystal's structure or ground state is in some doubt; see the notes after the results.", "structure": {"cell": {"a": 7.714, "c": 4}, "sites": [["Sc", "3f", 0.2425, 0, 0], ["Sc", "3g", 0.6107, 0, 0.5], ["Bi", "2c", "1/3", "2/3", 0], ["As", "1b", 0, 0, 0.5]], "relaxed_in": "r²SCAN", "starting_structure": "a calculated one from the Alexandria database"}, "values": {"is_altermagnet": false, "largest_spin_moment_within_a_sphere_μB": 0.33}, "ground_state": {"method": "r²SCAN", "program": "dft", "energy_above_hull_meV_per_atom": 20, "magnetic_order": "antiferromagnetic"}, "notes_on_the_results": {"notes": ["In the calculated order, spins are opposed in all of the Sc2–Sc2 pairs at 4.00 Å and in 2/3 at 4.13 Å. An element's sites are numbered as they come in the structure. The real crystal's pattern can be another.", "It isn't an altermagnet, since a translation takes one spin's atoms to the other's, which makes the two spins' bands the same at every k-point. None of the orders that were searched is one.", "The remaining notes are on the crystal's structure and ground state.", "DFT often gives a metal weak moments that the real one lacks, so this one's may not be real."]}}